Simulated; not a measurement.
{"formula": "Mg6Rh2Ir", "space_group": "P-3m1", "property": "relaxed structure and formation energy", "method": {"name": "r²SCAN", "program": "dft", "known_error": "On alloys and other crystals with few anions or none in our tests, it missed measured formation enthalpies by 0.05 eV per atom and volumes by 1.5% on average. Its competing phases and elements may have used any of our builds. Put on one zero, their energies agreed within 0.13 meV per atom in nine of ten, but about one magnetic run in fifty ended in another state."}, "notes": ["A learned potential took the relaxation's first steps, and DFT finished it. No distortion of lower symmetry was looked for, except any that an order of spins or orbitals brings, so the crystal may be unstable against one.", "The values with spin–orbit coupling rest on a further run, with no atom moved. All the others leave it out.", "The hull is built from a list of measured and predicted phases of these elements, in the same method. Most of those were relaxed by a learned potential and then loosely by DFT, which in a few left the potential's cell as it was.", "In our tests the cohesive energies of 22 transition metals missed by 0.4 eV per atom on average, and a compound carries its elements' errors in proportion.", "The states at the Fermi level are averaged over about 0.1 eV.", "A label such as Mg1 counts that element's sites, in the structure's order.", "The formation energy is relative to hcp Mg, fcc Rh and fcc Ir.", "Our list of phases has no other structure of this formula, so none was compared."], "values": {"formation_energy_eV_per_atom": -0.345, "energy_above_hull_meV_per_atom": 63, "cohesive_energy_eV_per_atom": 3.49, "band_gap_eV": 0.0, "states_at_fermi_level_per_eV_per_atom": 0.32, "unenhanced_sommerfeld_coefficient_mJ_per_K2_per_mol_of_atoms": 0.76, "density_g_per_cm3": 6.08, "volume_Å3_per_atom": 16.51, "magnetic_order": "none", "formation_energy_with_spin_orbit_eV_per_atom": -0.335, "band_gap_with_spin_orbit_eV": 0.0, "states_at_fermi_level_with_spin_orbit_per_eV_per_atom": 0.33, "dimensions_of_bonding": 3, "is_polar": false, "nearest_neighbours_Å": {"Mg–Ir": 2.54, "Mg–Rh": 2.64}, "neighbours": {"Mg1": "1 Ir at 2.54 Å, 3 Rh at 2.64 Å and 6 Mg (3 at 2.84 and 3 at 3.14 Å)", "Mg2": "3 Ir at 2.70 Å, 4 Rh (1 at 2.80 and 3 at 2.89 Å) and 7 Mg (1 at 2.94, 3 at 3.01 and 3 at 3.14 Å)", "Mg3": "4 Rh (1 at 2.76 and 3 at 3.08 Å) and 7 Mg (3 at 2.82, 3 at 2.84 and 1 at 2.94 Å)", "Rh": "11 Mg at 2.64 to 3.08 Å", "Ir": "8 Mg (2 at 2.54 and 6 at 2.70 Å) [cube]"}, "shortest_distances_of_other_pairs_Å": {"Rh–Ir": 3.3}, "lowest_mixture_of_other_formulas": [{"formula": "Mg2Rh", "space_group": "I4/mmm", "share_of_atoms": 0.667, "formation_energy_eV_per_atom": -0.429, "structure_is_from": "the Materials Project"}, {"formula": "Mg3Ir", "space_group": "P6_3cm", "share_of_atoms": 0.222, "formation_energy_eV_per_atom": -0.35, "structure_is_from": "the Materials Project"}, {"formula": "MgIr", "space_group": "Cmce", "share_of_atoms": 0.111, "formation_energy_eV_per_atom": -0.401, "structure_is_from": "the Materials Project"}], "energy_above_that_mixture_meV_per_atom": 63}, "structure": {"cell": {"a": 4.492, "c": 8.504}, "sites": [["Mg", "2c", 0, 0, 0.2982], ["Mg", "2d", "1/3", "2/3", 0.0898], ["Mg", "2d", "1/3", "2/3", 0.4354], ["Rh", "2d", "1/3", "2/3", 0.76], ["Ir", "1a", 0, 0, 0]], "relaxed_in": "r²SCAN", "before_relaxation": {"source": "a calculated one from the Alexandria database", "space_group": "P-3m1", "cell": {"a": 4.534, "c": 8.544}, "sites": [["Mg", "2c", 0, 0, 0.2988], ["Mg", "2d", "1/3", "2/3", 0.0895], ["Mg", "2d", "1/3", "2/3", 0.4353], ["Rh", "2d", "1/3", "2/3", 0.7594], ["Ir", "1a", 0, 0, 0]]}}, "notes_on_the_results": {"notes": ["No lower state came from starting with parallel spins."]}, "run_times": {"relaxation_and_ground_state": ["The learned potential PET-MAD, first guess at the structure, which DFT may not use (9 atoms): 15 s on 4 vCPUs (AMD EPYC).", "r²SCAN single point, 5 runs (9 atoms): from 8 s (75 k-points, spin-polarised) to 17 s (726 k-points) on 4 vCPUs (AMD EPYC), summing to 55 s.", "r²SCAN relaxation (9 atoms, 375 k-points, 5 steps): 9 s on 16 vCPUs (AMD EPYC).", "r²SCAN single point with band energies (9 atoms, 375 k-points, bands at 208 k-points): 10 s on 16 vCPUs (AMD EPYC).", "r²SCAN single point with density of states (9 atoms, 196 k-points, 1,568-point k-mesh for the density of states): 9 s on 16 vCPUs (AMD EPYC).", "r²SCAN+SOC single point with density of states (9 atoms, 196 k-points, 1,568-point k-mesh for the density of states): 19 s on 16 vCPUs (AMD EPYC).", "Together these used 17 vCPU-minutes."]}}